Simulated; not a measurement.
{"formula": "Gd3InO6", "space_group": "R-3", "property": "infrared spectrum", "method": {"name": "PBEsol, from the harmonic vibrations at Γ and the Born charges", "program": "dft", "known_error": "In our tests of r²SCAN on 200 measured infrared and Raman lines of 41 crystals, half of the frequencies were within 1.6% and nine in ten within 7%, soft ones worst, but no intensity was compared with a measurement; none of those tests was in PBEsol."}, "notes": ["By symmetry, the optical modes are 9Ag + 9Eg, seen in Raman spectra alone; and 10Au + 10Eu, seen in infrared spectra alone.", "The lines are at their harmonic, transverse frequencies. Stability away from Γ wasn't calculated. Only some are described one by one, mostly the strongest. Intensities are areas, averaged over directions and for a mole of the formula as it's written. A relative one has the largest as 100, and is null where symmetry forbids the line. Brackets give the direction of the field that is absorbed. Only the main shares of the kinetic energy are given. A line with no motion named may still stretch bonds.", "The remaining notes are on the crystal's structure and ground state.", "The gap in r²SCAN is typically 20 to 30% too narrow, by our tests.", "r²SCAN can choose the wrong magnetic order, or give one to a crystal that really has none."], "caution": "The crystal's structure or ground state is in some doubt; see the notes after the results.", "values": {"infrared_active_lines": 20, "strongest_line_cm-1": 316, "its_intensity_km_per_mol": 1880, "total_intensity_km_per_mol": 7908, "highest_polar_longitudinal_frequency_cm-1": 583, "lines": [{"frequency_cm-1": 76, "symmetry": "Eu (⊥ c)", "relative_intensity": 0, "raman_active": false, "kinetic_energy": "Gd 76%"}, {"frequency_cm-1": 267, "symmetry": "Eu (⊥ c)", "relative_intensity": 76, "raman_active": false, "kinetic_energy": "O 86%", "motion": "stretches Gd–O"}, {"frequency_cm-1": 296, "symmetry": "Au (∥ c)", "relative_intensity": 25, "raman_active": false, "kinetic_energy": "O 77%, In 19%"}, {"frequency_cm-1": 316, "symmetry": "Eu (⊥ c)", "relative_intensity": 100, "raman_active": false, "kinetic_energy": "O 91%"}, {"frequency_cm-1": 322, "symmetry": "Au (∥ c)", "relative_intensity": 40, "raman_active": false, "kinetic_energy": "O 95%", "motion": "stretches Gd–O"}, {"frequency_cm-1": 333, "symmetry": "Eu (⊥ c)", "relative_intensity": 52, "raman_active": false, "kinetic_energy": "O 93%", "motion": "stretches Gd–O"}, {"frequency_cm-1": 338, "symmetry": "Au (∥ c)", "relative_intensity": 30, "raman_active": false, "kinetic_energy": "O 97%", "motion": "stretches Gd–O"}, {"frequency_cm-1": 379, "symmetry": "Eu (⊥ c)", "relative_intensity": 38, "raman_active": false, "kinetic_energy": "O 94%", "motion": "stretches Gd–O"}, {"frequency_cm-1": 379, "symmetry": "Au (∥ c)", "relative_intensity": 16, "raman_active": false, "kinetic_energy": "O 97%", "motion": "stretches In–O and Gd–O"}, {"frequency_cm-1": 579, "symmetry": "Ag", "relative_intensity": null, "raman_active": true, "kinetic_energy": "O 99%", "motion": "stretches In–O and Gd–O"}], "all_absorbing_lines_cm-1": [76, 86, 118, 133, 147, 181, 200, 217, 267, 296, 316, 322, 333, 338, 379, 379, 424, 464, 531, 545], "their_relative_intensities": [0, 0, 0, 0, 0, 2, 3, 2, 76, 25, 100, 40, 52, 30, 38, 16, 13, 12, 6, 5]}, "structure": {"cell": {"a": 9.665, "c": 11.167}, "sites": [["Gd", "18f", 0.0404, 0.2665, 0.2062], ["In", "3a", 0, 0, 0], ["In", "3b", 0, 0, 0.5], ["O", "18f", 0.028, 0.1863, 0.8771], ["O", "18f", 0.0276, 0.2118, 0.4033]], "relaxed_in": "r²SCAN", "starting_structure": "a calculated one from the Materials Project"}, "ground_state": {"method": "r²SCAN", "program": "dft", "energy_above_hull_meV_per_atom": 8, "magnetic_order": "antiferromagnetic"}, "notes_on_the_results": {"notes": ["Perturbation theory here doesn't take r²SCAN with spin, so the crystal was relaxed again in PBEsol. These results are for that crystal, and the structure that is given is the one from which it began. The new cell is 1.6% smaller, and its gap on the k-mesh is 3.11 eV.", "The Born charges, as means over directions and each element's atoms, are 3.79 for Gd, 3.31 for In and −2.45 for O.", "The remaining notes are on the crystal's structure and ground state.", "Learned potentials relaxed some other structures of this formula and put them higher, and DFT didn't calculate them, so one may still be lower."]}, "run_times": {"this_property": ["PBEsol single point (20 atoms, 32 k-points, spin-polarised): 13 s on 4 vCPUs (AMD EPYC).", "PBEsol single point (20 atoms, 128 k-points, spin-polarised): 22 s on 16 vCPUs (AMD EPYC).", "PBEsol relaxation (20 atoms, 32 k-points, spin-polarised, 6 steps): 72 s on 16 vCPUs (AMD EPYC).", "PBEsol single point with band energies, 3 runs (20 atoms, 128 k-points, spin-polarised): from 21 s (bands at 7 k-points) to 51 s (bands at 17 k-points) on 16 vCPUs, summing to 2.0 min.", "PBEsol DFPT Γ-point phonons, permittivity and Born charges with their ground state (20 atoms, 32 k-points, 144-point k-mesh for the field's response in a reduced basis, spin-polarised): 12 min on 16 vCPUs (AMD EPYC).", "Together these used 4.3 vCPU-hours."]}}